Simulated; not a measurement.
{"formula": "Ca3ScPt4", "space_group": "P4/mmm", "property": "electric field gradients and quadrupole couplings", "method": {"name": "r²SCAN", "program": "dft", "known_error": "These runs use's own PAW data, which differ from the ground state's."}, "notes": ["The gradients are for atoms at rest. Vzz is the tensor's principal value of largest size. A coupling is the size of eQVzz/h, for the isotope's tabulated quadrupole moment Q (Stone, IAEA, INDC(NDS)-0833, 2021). A site's number counts its element's sites in the structure's order.", "Spin–orbit coupling is left out, which can move the gradients at and beside Pt. In our tests it moved some heavy elements' by next to nothing, and Bi's in Bi₂Se₃ by over half."], "caution": "Some of these results are doubtful; see the notes after them.", "values": {"sites": {"Ca1": {"Vzz_1e21_V_per_m2": -1.19, "asymmetry": 0.0, "isotope": "43Ca", "quadrupole_coupling_size_MHz": 1.17, "highest_NQR_line_MHz": 0.252}, "Ca2": {"Vzz_1e21_V_per_m2": -1.18, "asymmetry": 0.0, "isotope": "43Ca", "quadrupole_coupling_size_MHz": 1.17, "highest_NQR_line_MHz": 0.25}, "Sc": {"Vzz_1e21_V_per_m2": 1.0, "asymmetry": 0.0, "isotope": "45Sc", "quadrupole_coupling_size_MHz": 5.31, "highest_NQR_line_MHz": 1.14}, "Pt1": {"Vzz_1e21_V_per_m2": 10.5, "asymmetry": 0.0, "Vzz_axis": "along c"}, "Pt2": {"Vzz_1e21_V_per_m2": -2.63, "asymmetry": 0.0, "Vzz_axis": "along c (towards a neighbouring Pt)"}}}, "structure": {"cell": {"a": 3.375, "c": 14.067}, "sites": [["Ca", "1a", 0, 0, 0], ["Ca", "2g", 0, 0, 0.2528], ["Sc", "1b", 0, 0, 0.5], ["Pt", "2h", 0.5, 0.5, 0.128], ["Pt", "2h", 0.5, 0.5, 0.3946]], "relaxed_in": "r²SCAN", "starting_structure": "a calculated one from the Alexandria database"}, "ground_state": {"method": "r²SCAN", "program": "dft", "energy_above_hull_meV_per_atom": 28, "magnetic_order": "none"}, "notes_on_the_results": {"notes": ["At Pt2, a coarser mesh of k-points changes the gradient by 16%.", "By Löwdin's projections in the DFT code, Pt1's d orbitals hold 9.21 electrons, and dxy + dx²−y² − (dxz + dyz)/2 − dz² is −0.01, with z along the axis of Vzz; Pt2's d orbitals hold 9.14 electrons, and dxy + dx²−y² − (dxz + dyz)/2 − dz² is −0.02, with z along the axis of Vzz. These counts move charge from anions to cations, so they compare only between sites with like neighbours, and to about 0.03 electron. A positive imbalance makes Vzz more positive, but uneven p orbitals, which aren't counted, often outweigh it.", "The gradient at Pt1 and Pt2 is what is left of large parts that cancel.", "At Ca1, Ca2 and Sc, a coarser mesh of k-points may change the gradient by up to a quarter, or by 0.04 × 10²¹ V/m² where it is small.", "We haven't compared a gradient at Pt1 and Pt2 with measurement, so the known error doesn't cover it."]}, "run_times": {"this_property": ["r²SCAN single point with electric field gradients (8 atoms, 2,312 k-points): 64 s on 4 vCPUs (Intel Xeon).", "r²SCAN single point with electric field gradients on a coarser k-mesh as a check (8 atoms, 1,176 k-points): 64 s on 4 vCPUs (Intel Xeon).", "r²SCAN single point (8 atoms, 576 k-points): 18 s on 4 vCPUs (AMD EPYC).", "Together these used 9.7 vCPU-minutes."]}}